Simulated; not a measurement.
{"formula": "NiS", "space_group": "P6_3/mmc", "property": "the elastic constants, and the bulk, shear and Young's moduli", "method": {"name": "small strains, starting from the crystal as relaxed in PBEsol", "program": "our DFT code", "run_in": "PBEsol", "as_run": ["Our DFT code strained the relaxed crystal, in PBEsol."], "in_general": "The cell is strained slightly along each independent direction, its atoms are relaxed, and the elastic constants are read from the stresses, in the ground state's own method and magnetic order. The moduli are Hill's means for a dense polycrystal at 0 K. They say how a perfect crystal gives at first, and nothing of when it yields or breaks. Our DFT code, VASP or ABINIT gives the forces and stresses, and our own scripts fit the constants to them. Outside our DFT code they also relax the atoms, and they correct VASP's stress for its cutoff."}, "notes": ["Our DFT code strained the relaxed crystal, in PBEsol."], "caution": "Some of these results are doubtful; see the notes after them.", "structure": {"cell": {"a": 3.405, "c": 5.075}, "sites": [["Ni", "2a", 0, 0, 0], ["S", "2c", "1/3", "2/3", 0.25]], "relaxed_in": "PBEsol", "starting_structure": "a measured one from the Crystallography Open Database"}, "values": {"bulk_modulus_in_GPa": 160, "shear_modulus_in_GPa": 23, "Young's_modulus_in_GPa": 66}, "notes_on_the_results": {"notes": ["Elastic constants in GPa (atoms relaxed under strains of about 2%, x along a and y in the plane of a and b): C₁₁ = 208, C₁₂ = 158, C₁₃ = 117, C₃₃ = 246, C₄₄ = 11.7.", "A polycrystal, by Hill's mean: bulk modulus 160 GPa, shear modulus 23.2 GPa, Young's modulus 66.4 GPa, Poisson's ratio 0.43. The crystal is so anisotropic that the mean is only a rough guide, since Reuss's and Voigt's bounds put the shear modulus between 18.7 and 27.6 GPa."]}, "run_times": {"this_calculation": ["Our DFT code, PBEsol relaxation in a fixed cell for the elastic constants, 4 runs (4 atoms, 7,260 k-points): from 4 s (1 step) to 48 s (3 steps) on 16 vCPUs, summing to 75 s."]}}